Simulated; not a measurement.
{"formula": "C14H16ClNO2", "space_group": "P2_1", "property": "effective masses", "method": {"name": "r²SCAN+rVV10 without spin–orbit coupling or phonons, as the bare bands' conductivity masses, averaged over each edge's carriers at 300 K", "program": "The DFT code and BoltzTraP2 26.3.1"}, "notes": ["A carrier's mass is the harmonic mean over directions.", "The distance to the next band is the least at one k-point, among the states within 0.1 eV of the edge.", "A density-of-states mass gives the effective density of states at 300 K, and can lie under the conductivity mass where a band isn't parabolic.", "Values are capped at 50 mₑ. A heavier mass is only rough, and the interpolation's noise can make it far too light.", "Coordinates of k are in the reciprocal axes of the conventional cell.", "The remaining notes are on the crystal's structure and ground state.", "In a crystal of molecules, the gap in r²SCAN+rVV10 was typically 35 to 45% narrower than by G₀W₀ in our tests."], "values": {"electron_mass_mₑ": 13, "electron_masses_by_direction_mₑ": {"along b": 8.6, "along a": 14, "normal to the ab plane": 21}, "electron_density_of_states_mass_mₑ": 7.9, "effective_density_of_conduction_states_at_300_K_per_cm3": 5.6e+20, "conduction_bottom_at": "zone-boundary point k = (0.5, 0, 0)", "distance_to_the_next_conduction_band_eV": 0.0, "hole_mass_mₑ": 12, "hole_masses_by_direction_mₑ": {"along b": 6.7, "at 2° from a": 10, "at 2° from the normal to the ab plane": "over 50"}, "hole_density_of_states_mass_mₑ": 11, "effective_density_of_valence_states_at_300_K_per_cm3": 9.8e+20, "valence_top_at": "Γ", "distance_to_the_next_valence_band_eV": 0.0}, "structure": {"cell": {"a": 7.467, "b": 9.186, "c": 9.059, "beta": 97.68}, "sites": [["C", "2a", 0.0125, 0, 0.1442], ["C", "2a", 0.0204, 0.5906, 0.7397], ["C", "2a", 0.0839, 0.3706, 0.8783], ["C", "2a", 0.1475, 0.5548, 0.6469], ["C", "2a", 0.1939, 0.0699, 0.7019], ["C", "2a", 0.2113, 0.3319, 0.786], ["C", "2a", 0.2419, 0.4249, 0.6706], ["C", "2a", 0.3012, 0.1837, 0.8012], ["C", "2a", 0.2989, 0.9049, 0.4992], ["C", "2a", 0.3357, 0.9649, 0.6568], ["C", "2a", 0.3637, 0.7127, 0.005], ["C", "2a", 0.3786, 0.7634, 0.1664], ["C", "2a", 0.4516, 0.2165, 0.0482], ["C", "2a", 0.4902, 0.5525, 0.3182], ["H", "2a", 0.06, 0.2991, 0.969], ["H", "2a", 0.1119, 0.0304, 0.0728], ["H", "2a", 0.0914, 0.0194, 0.7602], ["H", "2a", 0.1253, 0.1249, 0.6034], ["H", "2a", 0.1714, 0.6243, 0.5551], ["H", "2a", 0.1638, 0.8575, 0.4782], ["H", "2a", 0.2553, 0.7429, 0.215], ["H", "2a", 0.2692, 0.7821, 0.934], ["H", "2a", 0.3065, 0.9917, 0.4178], ["H", "2a", 0.3367, 0.396, 0.5948], ["H", "2a", 0.3109, 0.6016, -0.0034], ["H", "2a", 0.3551, 0.8739, 0.7354], ["H", "2a", 0.3974, 0.8212, 0.4814], ["H", "2a", 0.4034, 0.329, 0.0544], ["H", "2a", 0.4095, 0.8797, 0.1756], ["H", "2a", 0.4549, 0.1676, 0.1583], ["O", "2a", 0.3214, 0.133, 0.9519], ["O", "2a", 0.3431, 0.5158, 0.3505], ["N", "2a", 0.4763, 0.1818, 0.7482], ["Cl", "2a", 0.104, 0.2504, 0.2931]], "relaxed_in": "r²SCAN+rVV10", "starting_structure": "a measured one from the Crystallography Open Database"}, "ground_state": {"method": "r²SCAN+rVV10", "program": "dft", "energy_above_hull_meV_per_atom": 193, "magnetic_order": "none"}, "notes_on_the_results": {"notes": ["Holes, whose edge lies at Γ: 6.67 mₑ along b, 10.2 at 2° from a and 120 at 2° from the normal to the ab plane, with a harmonic mean of 11.7. Their density-of-states mass, with all bands and valleys, is 11.5 mₑ. At the edge's own wavevector, the next band lies 0.08 eV lower. Among the states within 0.1 eV of the edge, that vertical distance falls to zero.", "The remaining notes are on the crystal's structure and ground state.", "Its volume ends 7% smaller than in the measured structure from which it began. The calculation leaves out thermal and zero-point expansion."], "on_the_method": {"known_error": "We have no test on crystals of molecules or on bands as narrow as its electrons' and holes', whose masses depend strongly on the functional, and whose real carriers often hop as small polarons."}}, "run_times": {"this_property": ["r²SCAN+rVV10 single point with band energies, 5 runs (68 atoms, 16 k-points): from 35 s (bands at 222 k-points) to 4.1 min (bands at 320 k-points) on 16 vCPUs, summing to 10 min.", "BoltzTraP2, band interpolation and Boltzmann transport (68 atoms, 10 bands, 275 irreducible k-points): 3 s on 4 vCPUs (AMD EPYC).", "Together these used 2.7 vCPU-hours."]}}